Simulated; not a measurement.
{"formula": "In2O3", "space_group": "R-3c", "property": "point defect", "of": {"defect": "Mg on In's site"}, "method": {"name": "DD-RSH-CAM supercell at one k-point, with the atoms held where r²SCAN left them after a search in PBEsol, and corrected for its size", "program": "VASP 6.6.1, with our DFT code for the band gap and the permittivities, and pydefect 0.10.1 for the correction", "known_error": "Four deep acceptors' levels were 0.4 to 1.2 eV deeper than measured."}, "notes": ["Charges from +1 to −1 were calculated, in a supercell of 60 atoms whose images lie 9.7 Å apart. There, at one mean-value k-point, away from Γ, VASP relaxed eight defect structures with PBEsol, and then, with r²SCAN, the best at each charge that the defect held. A relaxation stops, often at its first step in the second functional, once it is predicted to gain under 4 meV more in the first or 8 meV in the second, and that gain is counted. One that runs out of steps may have up to 50 meV left. The size correction (after Kumagai and Oba) uses a static permittivity of 11.1 to 14.0 by axis.", "VASP then ran DD-RSH-CAM on four of the defect's structures and on the perfect cell, with the atoms held. Those are the states that were stable in r²SCAN or might become so, and the hybrid hasn't tested any other charge. The valence-band top is the perfect cell's highest level, moved by r²SCAN's step from its k-point to the true top, and the gap of 3.7 eV is DD-RSH-CAM's by our DFT code. DD-RSH-CAM's share of exact exchange falls from 100% at short range to 22% at long range, which is the inverse of the crystal's electronic permittivity, and is half way between at 0.3 Å.", "This Mg has no valence electron left to give once the defect's charge is −1, so at +1 the further holes are on the host's atoms, some of which may have formed a new bond. Only the nearest neighbours are listed, so longer bonds may be left out.", "The remaining notes are on the crystal's structure and ground state.", "The measured crystal that matches it was made under high pressure, and may be only metastable at normal pressure.", "A real form can lie above another if it is made at high pressure or temperature. DFT can also misrank two forms, as r²SCAN puts rutile above anatase, and hcp Co above bcc.", "The gap of an oxide of Zn, Cd, In or tetravalent Sn in r²SCAN is often half the real one."], "caution": "Some of these results are doubtful; see the notes after them.", "structure": {"cell": {"a": 5.508, "c": 14.561}, "sites": [["In", "12c", 0, 0, 0.143], ["O", "18e", 0.2966, 0, 0.25]], "relaxed_in": "r²SCAN", "starting_structure": "a measured one from the Crystallography Open Database"}, "values": {"host_band_gap_eV": 3.7, "stable_charges": [1, 0, -1], "further_charges_may_be_stable": true, "transition_levels": [{"charges": "+1/0", "above_valence_band_eV": 0.74, "below_conduction_band_eV": 2.97}, {"charges": "0/-1", "above_valence_band_eV": 1.83, "below_conduction_band_eV": 1.87}]}, "ground_state": {"method": "r²SCAN", "program": "our DFT code", "energy_above_hull_meV_per_atom": 21, "magnetic_order": "none"}, "notes_on_the_results": {"notes": ["As the Fermi level rises through the gap, the defect's charge goes from +1 to 0, then −1. (+1/0) lies 0.74 eV above the valence-band top and 2.97 eV below the conduction-band bottom. (0/−1) lies 1.83 eV above the valence-band top and 1.87 eV below the conduction-band bottom.", "Counting from the valence-band top, the study from r²SCAN's energies, in HSE06's gap of 2.7 eV, has (0/−1) at 1.02 eV. That puts (0/−1) 1.72 eV below HSE06's conduction-band bottom. That study's energy at a charge of 0 isn't plain r²SCAN's, whose self-interaction tends to spread a carrier. The trapped hole's energy is taken from its orbital, as calculated in the same structure without that carrier.", "At a charge of −1, it has 6 O at 2.07 to 2.22 Å, where In had 6 O at 2.13 to 2.26 Å. At a charge of 0, with one unpaired electron and 80% of the atoms' spin on one O, it has 6 O at 2.05 to 2.24 Å, where In had 6 O at 2.13 to 2.26 Å. At a charge of +1, it has 6 O at 1.94 to 2.36 Å, where In had 6 O at 2.13 to 2.26 Å, and lies 0.3 Å off the site, and one O atom has moved 1.4 Å off its site.", "At a charge of +1, DD-RSH-CAM leaves a force of 1.4 eV/Å, net of any in the perfect cell, on an atom, so that state might gain up to some tenths of an eV by relaxing. With self-interaction taken out, the study in r²SCAN traps a hole 1.02 eV from the valence-band top, at a charge of 0. Methods can differ by half an eV or more on such a carrier, even on one structure.", "No starting structure put a second hole into the first one's distortion, so a state with two may lie lower than any here, which would deepen its level or add one.", "In the study in r²SCAN, the last hole at a charge of +1 is bound hardly more deeply, if at all, than one that traps itself in the perfect crystal, which gains 0.34 eV with its self-interaction avoided. So it may belong or pass to the host, and that charge may not be stable. In our tests on nine oxides of Zn, Cd or main-group metals, DD-RSH-CAM's gap was always wider than the measured one, by 0.7 eV on average. So this gap may be too wide, and levels may lie nearer one edge or both than is given.", "The remaining notes are on the crystal's structure and ground state.", "The crystal lies 21 meV per atom above another structure of this formula, a measured one (COD 2310009) in space group Ia-3."]}, "run_times": {"this_property": ["Our DFT code, r²SCAN DFPT permittivity and Born charges with their ground state (10 atoms, 5×5×5 k-mesh, further k-points of its own for the field's response): 57 s on 4 vCPUs (Intel Xeon 6975P-C).", "Our DFT code, RPA@r²SCAN dielectric matrix at one q-point with its ground state (10 atoms, 4 k-points, 1,145 empty bands, 150 eV screening cutoff): 6 s on 16 vCPUs (AMD EPYC).", "Our DFT code, DD-RSH-CAM single point (10 atoms, 4×4×4 k-mesh): 13 s on 16 vCPUs (AMD EPYC).", "Our DFT code, DD-RSH-CAM's screened stand-in single point with band energies (10 atoms, 4×4×4 k-mesh, bands at 1 k-point): 38 s on 16 vCPUs (Intel Xeon).", "Our DFT code, r²SCAN single point (10 atoms, 4×4×4 k-mesh): 6 s on 4 vCPUs (Intel Xeon Platinum 8488C).", "Our DFT code, HSE06 single point with band energies, 2 runs (10 atoms, 4×4×4 k-mesh, bands at 1 k-point): 9 to 13 s each on 16 vCPUs (AMD EPYC).", "Our DFT code, r²SCAN single point with band energies (10 atoms, 196 k-points, bands at 4 k-points): 11 s on 4 vCPUs (Intel Xeon).", "Our DFT code, r²SCAN DFPT Γ-point phonons, permittivity and Born charges with their ground state (10 atoms, 5×5×5 k-mesh, further k-points of its own for the field's response): 52 s on 4 vCPUs (Intel Xeon 6975P-C).", "pydefect, finite-size charge corrections, 16 runs: 2 to 3 s each on 4 vCPUs, summing to 33 s.", "Its runs, timed or not, include those on the perfect crystal, and the semilocal search for the defect's structures."]}}